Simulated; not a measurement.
{"defect": "interstitial N", "place": "2.2 Å from the electrode's outer plane at interface 1", "stack": "monoclinic HfO₂(001) between TaN(001) electrodes", "series": ["Interstitial N, in a stack of monoclinic HfO₂(001) between TaN(001) electrodes, by its depth", "Interstitials at interface 1, in a stack of monoclinic HfO₂(001) between TaN(001) electrodes, by the element", "Interstitial N at the interface, for monoclinic HfO₂ between electrodes, by the electrode"], "model": "The clean cell has 310 atoms and an area of 132 Å², with sides of 11.5 and 11.6 Å. It repeats the electrode and the oxide with no vacuum, so it's a shorted capacitor with two interfaces, whose outer planes of metal are 19.0 Å apart. The electrode is 5 atomic planes of stoichiometric rock-salt TaN(001). It's strained by +3.4% and +2.0% in the plane, to fit the oxide, which has r²SCAN's lattice. The oxide has its exact formula, with no further oxygen for the electrode. From interface 1 to 2, its planes of 10 cations have 12, 18, 20, 20, 20, 19 and 11 O atoms before, between and after them. The electrode has drawn O outwards, so that the oxide's outer layers are rebuilt and have O vacancies of their own. The learned potential PET-MAD annealed its faces from 2200 K, with springs that kept the electrode whole and the layers from mixing. r²SCAN took the lowest of 2 such stacks, tried 28 local disturbances on it (none of the last round lowered it by over 0.06 eV), and relaxed its atoms and period. It is one model, and a real interface has many structures. ", "method": "Plane-wave PAW DFT, with waves that fade out about a cutoff of 510 eV and end at 561, a shifted 2×2×1 k-mesh and 0.2 eV of Gaussian smearing, extrapolated to none. The meta-GGA r²SCAN relaxed all the atoms. The screened hybrid HSE06, the meta-GGA LAK and the GGA PBEsol are single points on its structures. Each functional's last run had a search for lower electronic states, and a free spin unless a note says otherwise. A hybrid gives the oxide the widest gap of these, and is the least suited to the metal. The learned potential PET-MAD tried it in 14 voids of this region, and relaxed 38 more starts around the best. r²SCAN relaxed 2 of the resulting forms. Before r²SCAN's lowest form was chosen, another learned potential relaxed 64 distortions of the best so far, and r²SCAN relaxed 3 of the new forms that it gave. The lattice is the clean stack's. Every formation energy includes r²SCAN's step to a 4×4×1 mesh, which is +0.02 eV. The oxide's band edges are its bulk's in the same functional, lined up by the potential at its inner atoms. The cell is neutral, so any charge on the defect comes from the electrodes, whose Fermi level sets it. Every value is for this cell's 7.5 × 10¹³ defects per cm², with no correction to a lone defect. Inside the oxide that density favours smaller charges, lowers a positive defect's levels and raises a negative one's. No value has vibrations or temperature.", "known_errors": "Against 10 measured barriers for electrons, in stacks with stoichiometric interfaces, HSE06 was 1.34 eV off on average (42% of their size), mostly too low. That failed our check, as it did no better between like cases than predicting no change. Against 8 measured barriers for electrons, in stacks with oxidised interfaces, HSE06 was 0.80 eV off on average (25% of their size), mostly too low. That failed our check, as it did no better between like cases than predicting no change. A defect's shift of the barrier had the measured sign in 9 of 9 cases in HSE06, as a median over sites, though 7 of those medians were under 0.1 eV. No formation energy or size of a shift was checked. Where this model's barriers differ from a real gate's, a defect inside the oxide can take another charge there, and its energy differs by about its charge times that. In r²SCAN, doubling the cell's area (at one k-point) lowered the formation energies of charged defects inside the oxide by 0.07 to 0.21 eV in HfO₂ (four cases, averaging 3.5% of their mean size) and by 0.4 to 0.5 eV in SiO₂ (three, 23%). It moved two in amorphous Al₂O₃ by −0.1 and +0.7 eV, the second of which had rebuilt the small cell's glass, and two at an interface by up to 0.06 eV. A harder search, from other random starts, agreed within 0.02 eV in 22 of 23 sampled cases, and lowered one O vacancy in a glass by 1.4 eV (23%). Both used only PET-MAD. Further starts from another learned potential lowered 5 of 50 cases by over 0.1 eV, by a median of 0.4 eV (19%) and up to 4.8, and the method says whether this case had those. No search annealed, so a lower form can still be missed, above all in a glass.", "notes": ["In r²SCAN O164 has left its site, 4.5 Å from the electrode's outer plane at interface 1, in the monoclinic HfO₂, for a place 1.8 Å away and 4.3 Å from the electrode's outer plane at interface 1, in the monoclinic HfO₂. So the values are of the defect together with that rearrangement.", "In r²SCAN the bonding also changed over 5 Å from the defect (O164–Hf178), which is particular to this model, and the bands' shifts include that dipole. Atoms there moved by up to 1.8 Å, so in another cell the energy could differ by half an eV or more.", "The barrier's shift is this form's, and not the defect's in general. In r²SCAN another form, in which no atom has left its site, is 0.54 eV higher, and at this cell's density shifts it by −0.42 eV instead of −0.01.", "The clean oxide has filled states of its own in its gap, 0.5 eV under the Fermi level in r²SCAN."], "conventions": "A formation energy exchanges atoms with N₂ molecules. Edges and peaks count from the Fermi level, and the near atoms' places from the defect, with z rising through the oxide from interface 1 to 2. The barrier runs from the Fermi level to the oxide's conduction edge. The bands' shift fades towards a far electrode because the two are shorted. The barrier's shift follows that of the bands back to the nearer interface, and a positive one raises the electrode's effective work function. A peak is one in the density of Kohn–Sham states on the oxide's atoms near the defect, between −5 and +2.8 eV, and isn't a charge transition level. An orbital of both spins that lay wholly on those atoms would count as two states.", "formation_energy_eV": {"HSE06": -3.66, "LAK": -3.29, "r²SCAN": -3.81, "PBEsol": -3.73}, "shift_of_that_barrier_eV": {"HSE06": -0.03, "LAK": -0.02, "r²SCAN": -0.01, "PBEsol": 0.02}, "agreement_of_the_functionals": {"formation_energy": "the same sign in all, with a spread of 0.52 eV, or 14% of its mean size", "shift_of_the_barrier": "within 0.02 eV of zero in some, with a spread of 0.05 eV"}, "relaxed_structure": {"r²SCAN": {"bonds_angstrom": {"N311": {"Hf150": 2.01, "Hf144": 2.03, "Ta123": 2.11}}, "new_bonds_between_host_atoms_angstrom": {"N120–Hf150": 2.25, "O159–Hf173": 2.22, "O164–Hf178": 2.14}, "broken_bonds_angstrom": {"Hf149–O169": 2.97, "Hf150–O159": 3.98, "Hf150–O165": 3.18, "O159–Hf174": 3.56, "O164–Hf179": 3.93}, "largest_move_of_a_host_atom_angstrom": {"within 5 Å": 1.54, "beyond": 1.76}, "near_atoms_angstrom": {"N311": [0.0, 0.0, 0.0], "Hf150": [-1.98, 0.16, 0.3], "Hf144": [1.87, 0.75, 0.26], "Ta123": [-0.08, -0.39, -2.07], "N111": [1.95, 0.38, -2.14], "O159": [1.2, 1.63, 2.2], "N120": [-2.35, -1.82], "O134": [1.43, 2.67, -0.3], "N105": [0.33, -2.37, -1.95], "O138": [2.87, -1.16, -0.2], "O170": [-1.78, 0.94, 2.45], "N112": [-0.51, 2.12, -2.36], "O140": [-2.57, 1.98, -0.19], "O165": [-1.04, -2.11, 2.32], "O154": [1.17, -2.8, 1.41], "O135": [-1.98, -3.15, -0.17], "Hf174": [0.76, -1.75, 3.23]}}}, "other_minima_without_the_electronic_search": {"r²SCAN": [{"eV_higher": 0.17, "bonded_to": "two Hf and one Ta"}, {"eV_higher": 0.22, "bonded_to": "two Hf and one Ta"}, {"eV_higher": 0.49, "bonded_to": "two Hf and one Ta"}, {"eV_higher": 0.54, "bonded_to": "two Hf and one Ta"}]}, "electrons": {"HSE06": {"oxide_edges_nearest_the_defect_in_the_clean_stack_eV": {"valence": -4.72}, "those_edges_as_the_layer_of_defects_shifts_them_eV": {"valence": -4.71, "conduction": 0.98}, "peaks_that_it_adds_in_that_gap": [{"eV": -3.98, "state": "filled", "states_on_the_near_atoms": 1.2, "mostly_on": ["N311"]}], "bader_electrons_gained_by_the_electrode": -0.17, "bader_charges": {"N311": -1.71, "Hf150": 2.6, "Hf144": 2.67, "Ta123": 2.23}, "their_changes_from_the_clean_stack": {"Hf150": 0.16, "Hf144": 0.16, "Ta123": 0.71}, "spin_on_the_near_atoms_muB": 0.0, "shift_of_the_oxide's_bands_eV_by_distance_from_that_interface": {"4 Å": 0.02, "7 Å": -0.02, "10 Å": -0.02, "12 Å": -0.01, "15 Å": -0.01}}, "LAK": {"oxide_edges_nearest_the_defect_in_the_clean_stack_eV": {"valence": -4.11}, "those_edges_as_the_layer_of_defects_shifts_them_eV": {"valence": -4.09, "conduction": 0.71}, "peaks_that_it_adds_in_that_gap": [{"eV": -3.5, "state": "filled", "states_on_the_near_atoms": 1.2, "mostly_on": ["N311"]}], "bader_electrons_gained_by_the_electrode": -0.19, "bader_charges": {"N311": -1.74, "Hf150": 2.61, "Hf144": 2.67, "Ta123": 2.31}, "their_changes_from_the_clean_stack": {"Hf150": 0.17, "Hf144": 0.16, "Ta123": 0.74}, "spin_on_the_near_atoms_muB": 0.0, "shift_of_the_oxide's_bands_eV_by_distance_from_that_interface": {"4 Å": 0.02, "7 Å": -0.03, "10 Å": -0.02, "12 Å": -0.01, "15 Å": -0.01}}, "r²SCAN": {"oxide_edges_nearest_the_defect_in_the_clean_stack_eV": {"valence": -3.93}, "those_edges_as_the_layer_of_defects_shifts_them_eV": {"valence": -3.91, "conduction": 0.68}, "peaks_that_it_adds_in_that_gap": [{"eV": -3.36, "state": "filled", "states_on_the_near_atoms": 1.2, "mostly_on": ["N311"]}], "bader_electrons_gained_by_the_electrode": -0.16, "bader_charges": {"N311": -1.68, "Hf150": 2.55, "Hf144": 2.63, "Ta123": 2.19}, "their_changes_from_the_clean_stack": {"Hf150": 0.17, "Hf144": 0.17, "Ta123": 0.68}, "spin_on_the_near_atoms_muB": 0.0, "shift_of_the_oxide's_bands_eV_by_distance_from_that_interface": {"4 Å": 0.03, "7 Å": -0.02, "10 Å": -0.01, "12 Å": -0.01, "15 Å": -0.01}}, "PBEsol": {"oxide_edges_nearest_the_defect_in_the_clean_stack_eV": {"valence": -3.51}, "those_edges_as_the_layer_of_defects_shifts_them_eV": {"valence": -3.46, "conduction": 0.51}, "peaks_that_it_adds_in_that_gap": [{"eV": -3.09, "state": "filled", "states_on_the_near_atoms": 1.2, "mostly_on": ["N311"]}], "bader_electrons_gained_by_the_electrode": -0.14, "bader_charges": {"N311": -1.59, "Hf150": 2.44, "Hf144": 2.51, "Ta123": 2.05}, "their_changes_from_the_clean_stack": {"Hf150": 0.15, "Hf144": 0.17, "Ta123": 0.61}, "spin_on_the_near_atoms_muB": 0.0, "shift_of_the_oxide's_bands_eV_by_distance_from_that_interface": {"4 Å": 0.05, "7 Å": 0.01, "10 Å": 0.0, "12 Å": 0.0, "15 Å": 0.0}}}, "run_times": ["survey of an interstitial's places with the learned potential PET-MAD (311 atoms): 166 s on 16 vCPUs (Intel Xeon).", "search of the defect's forms with the learned potential PET-MAD (311 atoms): 553 s on 16 vCPUs (Intel Xeon).", "relaxation with r²SCAN (310 atoms): 14 s on one H200.", "single point with r²SCAN, 3 runs (310 to 311 atoms): 575 to 1,831 s each on 32 vCPUs (AMD EPYC, Intel Xeon).", "relaxation with r²SCAN, 5 runs (311 atoms): 609 to 1,436 s each on 32 vCPUs (AMD EPYC 9755, Intel Xeon).", "relaxations with a learned potential, and not DFT (311 atoms): 19 s on one shared H100.", "single point with r²SCAN (311 atoms): 92 s on one H100.", "relaxation with r²SCAN (310 atoms): 51 s on one H100.", "single point with HSE06 (310 atoms): 318 s on one H200.", "single point with HSE06 (311 atoms): 468 s on one H100.", "single point with LAK, 2 runs (310 to 311 atoms): 2,741 to 3,851 s each on 32 vCPUs (AMD EPYC).", "single point with PBEsol, 2 runs (310 to 311 atoms): 1,035 to 2,751 s each on 32 vCPUs (AMD EPYC, Intel Xeon)."]}